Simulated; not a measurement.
{"formula": "VFePt", "space_group": "Cmcm", "property": "orbital make-up of the electronic states", "method": {"name": "r²SCAN, with Löwdin's projections of the states", "program": "our DFT code", "known_error": "In our tests on 61 crystals, our DFT code and VASP agreed within 0.05 eV on a centre and 1 point on a share nine times in ten, but another choice of orbitals often changes a share by 10 to 60% of itself, and typically moves a centre by 0.1 eV, or by 0.3 for an early metal's d and 0.7 for a metal's p."}, "notes": ["Our DFT code projects the states on free atoms' orbitals, made orthogonal by Löwdin's method, and our own script averages over energy, so counts and shares are approximate.", "A shell's centre is the mean energy of the middle 80% of its filled states, over all its element's atoms, and its marks are the means around their 10% and 90% points. Its count includes its share of the bonds, so a formally empty shell has one too.", "Energies are from the Fermi level, and states are counted down to −12 eV, or −17 for V 3d. A shell may have gaps between its marks, so its centre is a mean and needn't be a level. Weight in a distant band can pull a mark far out, and the centre too.", "Densities of states are of both spins, and are converged to about 5%, except beside narrow peaks and in dips. Those at the Fermi level are averaged over about 0.1 eV, so beside a steep edge they take in its tail.", "The rest of the states lies in shells that aren't named, such as most elements' outer s, or in no orbital, as between the atoms. Most metals' empty p shells aren't projected on, so their neighbours' counts and shares take in part of that weight.", "These states are calculated without spin–orbit coupling, which would split Pt 5d.", "The remaining notes are on the crystal's structure and ground state.", "r²SCAN puts the magnetic metals Cr, Fe and Co too low in energy beside many of their compounds, so one that has been made can seem unstable, most of all where that element is among its competing phases.", "r²SCAN can give a metal moments that are too large, or that the real one lacks, and can choose the wrong order.", "r²SCAN's large moments on V made several metals' volumes over 5% too large in our tests."], "values": {"filled_shells": {"V 3d": {"electrons_per_atom": 3.9, "centre_eV": -1.84, "lower_mark_eV": -5.0, "upper_mark_eV": -0.4}, "Fe 3d": {"electrons_per_atom": 6.6, "centre_eV": -3.13, "lower_mark_eV": -5.2, "upper_mark_eV": -0.9}, "Pt 5d": {"electrons_per_atom": 9.0, "centre_eV": -3.93, "lower_mark_eV": -5.6, "upper_mark_eV": -1.5}}, "states_at_the_fermi_level_per_eV_per_atom": 0.61, "mean_states_per_eV_per_atom_in_ranges_from_the_fermi_level": {"−1.5 to 0 eV": 1.13, "−0.3 to 0 eV": 0.79, "0 to 0.3 eV": 0.57, "0 to 1.5 eV": 0.77}, "shares_at_the_fermi_level_percent": {"V 3d": 45, "Fe 3d": 21, "Pt 5d": 16, "the rest": 18}, "states_at_the_fermi_level_per_eV_per_atom_of_its_element": {"V 3d": 0.82, "Fe 3d": 0.39, "Pt 5d": 0.29}}, "structure": {"cell": {"a": 3.822, "b": 10.974, "c": 3.95}, "sites": [["V", "4c", 0, 0.0958, 0.25], ["Fe", "4c", 0, 0.7505, 0.25], ["Pt", "4c", 0, 0.4129, 0.25]], "relaxed_in": "r²SCAN", "starting_structure": "a calculated one from the Alexandria database"}, "ground_state": {"method": "r²SCAN", "program": "our DFT code", "energy_above_hull_meV_per_atom": 83, "magnetic_order": "antiferromagnetic"}, "notes_on_the_results": {"notes": ["Within 1.5 eV of the Fermi level the density of states, per eV and atom and averaged over about 0.1 eV, is highest (1.58) at −0.90 eV. It stays above half of that from −1.43 to −0.12 eV. Within 1.5 eV of the Fermi level it is lowest (0.57) at +0.15 eV."]}, "run_times": {"this_property": ["Our DFT code, r²SCAN single point with density of states (12 atoms, 324 k-points, 1,734-point k-mesh for the density of states, spin-polarised): 88 s on 16 vCPUs (AMD EPYC)."]}}